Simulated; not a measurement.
{"formula": "In4SnSe4", "space_group": "Pa-3", "property": "Mössbauer parameters", "of": {"nucleus": "119Sn"}, "method": {"name": "r²SCAN+rVV10", "program": "dft", "known_error": "In our tests its isomer shifts missed 27 measured ones by 0.12 mm/s on average, and its splittings were typically a quarter off, and too large for tin(II)."}, "notes": ["The parameters are for atoms at rest. Velocities are for the γ ray of 23.87 keV. The splitting has the sign of eQVzz, for the excited level's tabulated quadrupole moment Q of −132 mb (Stone, IAEA, INDC(NDS)-0833, 2021).", "The isomer shift is against CaSnO₃ or SnO₂, from the density at the nucleus by a straight line that is fitted to the measured shifts of 27 sites. How well it ranks similar crystals hasn't been tested.", "Spin–orbit coupling is left out, which can move the gradients at and beside In and Sn. In our tests it moved some heavy elements' by next to nothing, and Bi's in Bi₂Se₃ by over half.", "The remaining notes are on the crystal's structure and ground state.", "The gap in r²SCAN+rVV10 is typically 20 to 30% too narrow, by our tests.", "With spin–orbit coupling a gap in r²SCAN+rVV10 is usually too narrow, so it needn't be nearer the real one than the gap without."], "caution": "The crystal's structure or ground state is in some doubt; see the notes after the results.", "values": {"sites": {"Sn": {"isomer_shift_mm_per_s": 1.91, "quadrupole_splitting_mm_per_s": 0.0, "Vzz_1e21_V_per_m2": -0.021, "asymmetry": 0, "Vzz_axis": "along ⟨111⟩ (towards a neighbouring In)"}}}, "structure": {"cell": {"a": 12.774}, "sites": [["In", "8c", 0.225, 0.225, 0.225], ["In", "24d", 0.0326, 0.5685, 0.7258], ["Sn", "8c", 0.0981, 0.0981, 0.0981], ["Se", "8c", 0.4254, 0.4254, 0.4254], ["Se", "24d", 0.072, 0.7352, 0.1733]], "relaxed_in": "r²SCAN+rVV10", "starting_structure": "a calculated one from the Materials Project"}, "ground_state": {"method": "r²SCAN+rVV10", "program": "dft", "energy_above_hull_meV_per_atom": 0, "magnetic_order": "none"}, "notes_on_the_results": {"notes": ["By Löwdin's projections, Sn's valence shell holds 1.28 s and 2.78 p electrons, of which the p orbital along the axis of Vzz holds 0.93 electrons, and the two across it 0.93 each on average. These counts move charge from anions to cations, so they compare only between sites with like neighbours, and to about 0.03 electron. In our tests an imbalance of under 0.2 electron followed the gradient poorly. In a few test crystals an s electron was worth about +3.6 mm/s of shift, and a p electron −0.4.", "The remaining notes are on the crystal's structure and ground state.", "The ground state's band edges weren't searched for again with spin–orbit coupling, so its gap with that may be too wide."]}, "run_times": {"this_property": ["r²SCAN+rVV10 single point with electric field gradients (72 atoms, 3×3×3 k-mesh): 35 s on 16 vCPUs (AMD EPYC).", "r²SCAN+rVV10 single point (72 atoms, 3×3×3 k-mesh): 3.9 min on 16 vCPUs (Intel Xeon).", "Together these used 71 vCPU-minutes."]}}